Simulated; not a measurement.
{"formula": "NpB4", "space_group": "P4/mbm", "property": "orbital make-up of the electronic states", "method": {"name": "r²SCAN, with Löwdin's projections of the states", "program": "our DFT code", "known_error": "In our tests on 61 crystals, our DFT code and VASP agreed within 0.05 eV on a centre and 1 point on a share nine times in ten, but another choice of orbitals often changes a share by 10 to 60% of itself, and typically moves a centre by 0.1 eV, or by 0.3 for an early metal's d and 0.7 for a metal's p."}, "notes": ["Our DFT code projects the states on free atoms' orbitals, made orthogonal by Löwdin's method, and our own script averages over energy, so counts and shares are approximate.", "A shell's centre is the mean energy of the middle 80% of its filled states, over all its element's atoms, and its marks are the means around their 10% and 90% points. Its count includes its share of the bonds, so a formally empty shell has one too.", "Energies are from the Fermi level, and states are counted down to −12 eV, or −17 for Np 6d and B 2p. A shell may have gaps between its marks, so its centre is a mean and needn't be a level. Weight in a distant band can pull a mark far out, and the centre too.", "In reality the 5f states of Np are much changed by spin–orbit coupling and by correlation, which are left out, so their figures are only a rough guide.", "Densities of states are of both spins, and are converged to about 5%, except beside narrow peaks and in dips. Those at the Fermi level are averaged over about 0.1 eV, so beside a steep edge they take in its tail.", "The rest of the states lies in shells that aren't named, such as most elements' outer s, or in no orbital, as between the atoms. Most metals' empty p shells aren't projected on, so their neighbours' counts and shares take in part of that weight.", "The d shell of Np is wide enough to take in part of the neighbours' states, so its weight in the filled states and at the Fermi level can be too high.", "The remaining notes are on the crystal's structure and ground state.", "A partly filled 5f shell has several states in r²SCAN, and a calculation can end in one that is up to 0.1 eV per atom above the lowest, with another gap and another ranking of the magnetic orders. In our tests, r²SCAN's volumes for metals with moments on uranium, plutonium or americium ran from 6% too small to 15% too large.", "The ground state's moments on neptunium are the spins alone, without the orbital moments that spin–orbit coupling brings. The real moments on neptunium, and their order, may be quite different, and in many such metals they vanish.", "DFT can miss strong correlation in the 5f bands of neptunium, so the real states at the Fermi level may be quite different.", "r²SCAN can give a metal moments that are too large, or that the real one lacks, and can choose the wrong order."], "structure": {"cell": {"a": 7.129, "c": 4.056}, "sites": [["Np", "4g", 0.1831, 0.6831, 0], ["B", "4e", 0, 0, 0.2021], ["B", "4h", 0.4127, 0.9127, 0.5], ["B", "8j", 0.0397, 0.1759, 0.5]], "relaxed_in": "r²SCAN", "starting_structure": "a calculated one from the Materials Project"}, "values": {"filled_shells": {"Np 6d": {"electrons_per_atom": 2.1, "centre_eV": -4.34, "lower_mark_eV": -10.0, "upper_mark_eV": -0.9}, "Np 5f": {"electrons_per_atom": 4.1, "centre_eV": -0.88, "lower_mark_eV": -2.5, "upper_mark_eV": -0.4}, "B 2p": {"electrons_per_atom": 2.3, "centre_eV": -5.06, "lower_mark_eV": -10.7, "upper_mark_eV": -1.8}}, "states_at_the_fermi_level_per_eV_per_atom": 0.21, "mean_states_per_eV_per_atom_in_ranges_from_the_fermi_level": {"−1.5 to 0 eV": 0.61, "−0.3 to 0 eV": 0.25, "0 to 0.3 eV": 0.28, "0 to 1.5 eV": 0.5}, "shares_at_the_fermi_level_percent": {"Np 5f": 56, "B 2p": 24, "Np 6d": 17, "the rest": 3}, "states_at_the_fermi_level_per_eV_per_atom_of_its_element": {"Np 6d": 0.18, "Np 5f": 0.58, "B 2p": 0.062}}, "ground_state": {"method": "r²SCAN", "program": "our DFT code", "energy_above_hull_meV_per_atom": 0, "magnetic_order": "antiferromagnetic"}, "notes_on_the_results": {"notes": ["Within 1.5 eV of the Fermi level the density of states, per eV and atom and averaged over about 0.1 eV, is highest (1.32) at +1.45 eV. Within 1.5 eV of the Fermi level it is lowest (0.20) at −0.05 eV."]}, "run_times": {"this_property": ["Our DFT code, r²SCAN single point with density of states (40 atoms, 5×5×5 k-mesh, 648-point k-mesh for the density of states, spin-polarised): 76 s on 16 vCPUs (AMD EPYC)."]}}